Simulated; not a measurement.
{"formula": "Rb2CeTe3O12", "space_group": "R-3m", "property": "relaxed structure and formation energy", "method": {"name": "r²SCAN", "program": "our DFT code", "known_error": "On oxides and halides in our tests, it missed measured formation enthalpies by 0.07 eV per atom and volumes by 1% on average. Its competing phases and elements may have used any of our builds. Put on one zero, their energies agreed within 0.13 meV per atom in nine of ten, but about one magnetic run in fifty ended in another state."}, "notes": ["A learned potential took the relaxation's first steps, and DFT finished it. No distortion of lower symmetry was looked for, except any that an order of spins or orbitals brings, so the crystal may be unstable against one.", "The values with spin–orbit coupling rest on a further run, with no atom moved. All the others leave it out. In our tests on six compounds, our DFT code and VASP differed by 0.01 eV per atom on average in the coupling's effect on the formation energy.", "The hull is built from a list of measured and predicted phases of these elements, in the same method. Most of those were relaxed by a learned potential and then loosely by DFT, which in a few left the potential's cell as it was.", "A label such as O1 counts that element's sites, in the structure's order.", "The formation energy is relative to bcc Rb, fcc Ce, trigonal Te and O₂ molecules.", "Our list of phases has no other structure of this formula, so none was compared.", "The gap in r²SCAN is typically 20 to 30% too narrow, by our tests."], "structure": {"cell": {"a": 7.268, "c": 19.156}, "sites": [["Rb", "6c", 0, 0, 0.3865], ["Ce", "3a", 0, 0, 0], ["Te", "9d", 0.5, 0, 0.5], ["O", "18h", 0.1321, 0.8679, 0.1833], ["O", "18h", 0.1401, 0.8599, 0.9298]], "relaxed_in": "r²SCAN", "before_relaxation": {"source": "a calculated one from the Alexandria database", "space_group": "R-3m", "cell": {"a": 7.362, "c": 19.34}, "sites": [["Rb", "6c", 0, 0, 0.3843], ["Ce", "3a", 0, 0, 0], ["Te", "9d", 0.5, 0, 0.5], ["O", "18h", 0.1329, 0.8671, 0.1851], ["O", "18h", 0.1385, 0.8615, 0.9301]]}}, "values": {"formation_energy_eV_per_atom": -1.717, "energy_above_hull_meV_per_atom": 0, "cohesive_energy_eV_per_atom": 4.29, "band_gap_eV": 2.13, "gap_is_direct": false, "least_direct_gap_eV": 2.15, "density_g_per_cm3": 5.04, "volume_Å3_per_atom": 16.23, "magnetic_order": "none", "formation_energy_with_spin_orbit_eV_per_atom": -1.706, "band_gap_with_spin_orbit_eV": 2.11, "least_direct_gap_with_spin_orbit_eV": 2.11, "dimensions_of_bonding": 3, "is_polar": false, "nearest_neighbours_Å": {"Te–O": 1.88, "Ce–O": 2.22, "Rb–O": 3.14}, "neighbours": {"Rb": "15 O at 3.14 to 3.66 Å [3 more O at 4.23 Å]", "Ce": "6 O at 2.22 Å [CeO₆ octahedron]", "Te": "6 O (2 at 1.88 and 4 at 1.94 Å) [TeO₆ octahedron, angles 84 to 96°]", "O1": "2 Te at 1.94 Å (138° apart) and 2 Rb at 3.14 and 3.55 Å", "O2": "1 Te at 1.88 Å, 1 Ce at 2.22 Å and 3 Rb (1 at 3.39 and 2 at 3.66 Å)"}, "lowest_mixture_of_other_formulas": [{"formula": "RbTe2O6", "space_group": "C2/m", "share_of_atoms": 0.667, "formation_energy_eV_per_atom": -1.272, "structure_is_by_analogy": true}, {"formula": "Rb2CeTeO6", "space_group": "Fm-3m", "share_of_atoms": 0.185, "formation_energy_eV_per_atom": -2.204, "structure_is_from": "Alexandria"}, {"formula": "CeO2", "space_group": "Fm-3m", "share_of_atoms": 0.111, "formation_energy_eV_per_atom": -3.718, "structure_is_from": "the Materials Project"}, {"formula": "O2", "space_group": "C2/m", "share_of_atoms": 0.037, "formation_energy_eV_per_atom": -0.028, "structure_is_from": "the Materials Project"}], "energy_above_that_mixture_meV_per_atom": -47}, "notes_on_the_results": {"notes": ["Through its 6 O, Ce shares corners with 6 Te. Through its 6 O, Te shares corners with 2 Ce and 4 Te (Te–O–Te 138°). That count leaves out Rb.", "The relaxed crystal is itself among the listed phases, one from Alexandria.", "No moments survive from a start with parallel spins.", "The band gap is indirect, from the zone-boundary point k = (0, 0.5, 1) to the zone-boundary point k = (0, 0, 1.5). The least direct gap lies at the zone-boundary point k = (0, 0, 1.5). Here k is in the reciprocal axes of the conventional cell."]}, "run_times": {"relaxation_and_ground_state": ["The learned potential PET-MAD, first guess at the structure, which DFT may not use (18 atoms): 16 s on 4 vCPUs (AMD EPYC).", "Our DFT code, r²SCAN single point, 3 runs (18 atoms): from 6 s (25 k-points) to 27 s (50 k-points, spin-polarised) on 4 vCPUs (Intel Xeon), summing to 51 s.", "Our DFT code, r²SCAN relaxation (18 atoms, 50 k-points, 6 steps): 13 s on 4 vCPUs (AMD EPYC 9R45).", "Our DFT code, r²SCAN single point with band energies, 2 runs (18 atoms, 50 k-points): 14 s (bands at 34 k-points) and 14 s (bands at 8 k-points) on 4 vCPUs (Intel Xeon Platinum 8488C).", "Our DFT code, r²SCAN+SOC single point with band energies (18 atoms, 25 k-points, bands at 7 k-points): 28 s on 4 vCPUs (Intel Xeon Platinum 8488C).", "Together these used 9.1 vCPU-minutes."]}}